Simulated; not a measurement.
{"formula": "Ba3LaAu4", "space_group": "P4/mmm", "property": "relaxed structure and formation energy", "method": {"name": "r²SCAN", "program": "dft", "known_error": "On alloys and other crystals with few anions or none in our tests, it missed measured formation enthalpies by 0.05 eV per atom and volumes by 1.5% on average. Its competing phases and elements may have used any of our builds. Put on one zero, their energies agreed within 0.13 meV per atom in nine of ten, but about one magnetic run in fifty ended in another state."}, "notes": ["A learned potential took the relaxation's first steps, and DFT finished it. No distortion of lower symmetry was looked for, except any that an order of spins or orbitals brings, so the crystal may be unstable against one.", "The values with spin–orbit coupling rest on a further run, with no atom moved. All the others leave it out.", "The hull is built from a list of measured and predicted phases of these elements, in the same method. Most of those were relaxed by a learned potential and then loosely by DFT, which in a few left the potential's cell as it was.", "In our tests the cohesive energies of 22 transition metals missed by 0.4 eV per atom on average, and a compound carries its elements' errors in proportion.", "The states at the Fermi level are averaged over about 0.1 eV.", "A label such as Ba1 counts that element's sites, in the structure's order.", "The formation energy is relative to bcc Ba, double hcp La and fcc Au.", "Our list of phases has no other structure of this formula, so none was compared."], "values": {"formation_energy_eV_per_atom": -0.784, "energy_above_hull_meV_per_atom": 33, "cohesive_energy_eV_per_atom": 3.75, "band_gap_eV": 0.0, "states_at_fermi_level_per_eV_per_atom": 0.81, "unenhanced_sommerfeld_coefficient_mJ_per_K2_per_mol_of_atoms": 1.92, "density_g_per_cm3": 9.13, "volume_Å3_per_atom": 30.43, "magnetic_order": "none", "formation_energy_with_spin_orbit_eV_per_atom": -0.783, "band_gap_with_spin_orbit_eV": 0.0, "states_at_fermi_level_with_spin_orbit_per_eV_per_atom": 0.77, "dimensions_of_bonding": 3, "is_polar": false, "nearest_neighbours_Å": {"Au–Au": 3.18, "La–Au": 3.2, "Ba–Au": 3.42}, "neighbours": {"Ba1": "8 Au at 3.42 Å and 6 Ba (4 at 3.93 and 2 at 4.02 Å)", "Ba2": "8 Au (4 at 3.44 and 4 at 3.59 Å), 1 La at 3.87 Å and 5 Ba (4 at 3.93 and 1 at 4.02 Å)", "La": "8 Au at 3.20 Å, 2 Ba at 3.87 Å and 4 La at 3.93 Å", "Au1": "8 Ba (4 at 3.42 and 4 at 3.44 Å)", "Au2": "1 Au at 3.18 Å, 4 La at 3.20 Å and 4 Ba at 3.59 Å"}, "lowest_mixture_of_other_formulas": [{"formula": "BaAu", "space_group": "Pnma", "share_of_atoms": 0.75, "formation_energy_eV_per_atom": -0.789, "structure_is_from": "the Materials Project"}, {"formula": "LaAu", "space_group": "Cmcm", "share_of_atoms": 0.25, "formation_energy_eV_per_atom": -0.9, "structure_is_from": "the Materials Project"}], "energy_above_that_mixture_meV_per_atom": 33}, "structure": {"cell": {"a": 3.928, "c": 15.777}, "sites": [["Ba", "1a", 0, 0, 0], ["Ba", "2g", 0, 0, 0.2548], ["La", "1b", 0, 0, 0.5], ["Au", "2h", 0.5, 0.5, 0.126], ["Au", "2h", 0.5, 0.5, 0.3991]], "relaxed_in": "r²SCAN", "before_relaxation": {"source": "a calculated one from the Alexandria database", "space_group": "P4/mmm", "cell": {"a": 3.958, "c": 15.981}, "sites": [["Ba", "1a", 0, 0, 0], ["Ba", "2g", 0, 0, 0.2561], ["La", "1b", 0, 0, 0.5], ["Au", "2h", 0.5, 0.5, 0.1275], ["Au", "2h", 0.5, 0.5, 0.3996]]}}, "notes_on_the_results": {"notes": ["The relaxed crystal is itself among the listed phases, one from Alexandria.", "No lower state came from starting with parallel spins."]}, "run_times": {"relaxation_and_ground_state": ["The learned potential PET-MAD, first guess at the structure, which DFT may not use (8 atoms): 16 s on 4 vCPUs (AMD EPYC).", "r²SCAN single point, 5 runs (8 atoms): from 12 s (243 k-points, light settings) to 28 s (243 k-points, spin-polarised, light settings) on 4 vCPUs (AMD EPYC), summing to 91 s.", "r²SCAN relaxation (8 atoms, 196 k-points, 4 steps): 18 s on 4 vCPUs (AMD EPYC).", "r²SCAN single point with band energies (8 atoms, 196 k-points, bands at 111 k-points): 10 s on 16 vCPUs (AMD EPYC).", "r²SCAN single point with density of states (8 atoms, 98 k-points, 784-point k-mesh for the density of states): 23 s on 4 vCPUs (AMD EPYC).", "r²SCAN+SOC single point with density of states (8 atoms, 98 k-points, 784-point k-mesh for the density of states): 22 s on 16 vCPUs (AMD EPYC).", "Together these used 18 vCPU-minutes."]}}